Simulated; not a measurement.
{"formula": "Cs3LaY2S6", "space_group": "C2/m", "property": "relaxed structure and formation energy", "method": {"name": "r²SCAN+rVV10", "program": "dft"}, "notes": ["A learned potential took the relaxation's first steps, and DFT finished it. No distortion of lower symmetry was looked for, except any that an order of spins or orbitals brings, so the crystal may be unstable against one.", "The hull is built from a list of measured and predicted phases of these elements, in the same method. Most of those were relaxed by a learned potential and then loosely by DFT, which in a few left the potential's cell as it was.", "In our tests the cohesive energies of 22 transition metals missed by 0.4 eV per atom on average, and a compound carries its elements' errors in proportion.", "A label such as Cs1 counts that element's sites, in the structure's order.", "The formation energy is relative to bcc Cs, double hcp La, hcp Y (ferromagnetic in r²SCAN+rVV10, unlike the real metal; the moments lower that metal by about 40 meV per Y atom) and orthorhombic S₈.", "Our list of phases has no other structure of this formula, so none was compared.", "The gap in r²SCAN+rVV10 is typically 20 to 30% too narrow, by our tests."], "structure": {"cell": {"a": 7.179, "b": 12.434, "c": 8.376, "beta": 106.6}, "sites": [["Cs", "2a", 0, 0, 0], ["Cs", "4g", 0, 0.3354, 0], ["La", "2d", 0, 0.5, 0.5], ["Y", "4h", 0, 0.1668, 0.5], ["S", "4i", 0.2156, 0, 0.6843], ["S", "8j", 0.2348, 0.327, 0.6854]], "relaxed_in": "r²SCAN+rVV10", "before_relaxation": {"source": "a calculated one from the Alexandria database", "space_group": "C2/m", "cell": {"a": 7.259, "b": 12.572, "c": 8.427, "beta": 106.69}, "sites": [["Cs", "2a", 0, 0, 0], ["Cs", "4g", 0, 0.3345, 0], ["La", "2d", 0, 0.5, 0.5], ["Y", "4h", 0, 0.1667, 0.5], ["S", "4i", 0.2161, 0, 0.683], ["S", "8j", 0.2337, 0.3275, 0.6836]]}}, "values": {"formation_energy_eV_per_atom": -2.177, "energy_above_hull_meV_per_atom": 8, "cohesive_energy_eV_per_atom": 4.99, "band_gap_eV": 2.57, "gap_is_direct": false, "least_direct_gap_eV": 2.78, "density_g_per_cm3": 4.21, "volume_Å3_per_atom": 29.86, "magnetic_order": "none", "dimensions_of_bonding": 3, "is_polar": false, "nearest_neighbours_Å": {"Y–S": 2.78, "La–S": 2.89, "Cs–S": 3.42}, "neighbours": {"Cs1": "6 S (2 at 3.42 and 4 at 3.51 Å)", "Cs2": "6 S (2 at 3.43, 2 at 3.50 and 2 at 3.51 Å)", "La": "6 S (2 at 2.89 and 4 at 2.90 Å) [LaS₆ octahedron, angles 84 to 96°]", "Y": "6 S at 2.78 Å [YS₆ octahedron, angles 83 to 94°]", "S1": "2 Y at 2.78 Å, 1 La at 2.89 Å and 3 Cs (1 at 3.42 and 2 at 3.50 Å)", "S2": "2 Y at 2.78 Å, 1 La at 2.90 Å and 3 Cs (1 at 3.43 and 2 at 3.51 Å)"}, "lowest_mixture_of_other_formulas": [{"formula": "CsYS2", "space_group": "P6_3/mmc", "share_of_atoms": 0.667, "formation_energy_eV_per_atom": -2.181, "structure_is_by_analogy": true}, {"formula": "CsLaS2", "space_group": "R-3m", "share_of_atoms": 0.333, "formation_energy_eV_per_atom": -2.194, "structure_is_from": "the Materials Project"}], "energy_above_that_mixture_meV_per_atom": 8}, "notes_on_the_results": {"notes": ["Through its 6 S, La shares edges with 6 Y. Through its 6 S, Y shares edges with 3 La and 3 Y. That count leaves out Cs.", "No moments survive from a start with parallel spins.", "The band gap is indirect, from Γ to the zone-boundary point k = (0, 1, 0). The least direct gap lies at a point near k = (0.5, 0.39, −0.5). Here k is in the reciprocal axes of the conventional cell."], "on_the_method": {"known_error": "On compounds with a large volume per atom in our tests, it missed measured formation enthalpies by 0.06 eV per atom and volumes by 1.7% on average. Its competing phases and elements may have used any of our builds. Put on one zero, their energies agreed within 0.13 meV per atom in nine of ten, but about one magnetic run in fifty ended in another state."}}, "run_times": {"relaxation_and_ground_state": ["The learned potential PET-MAD, first guess at the structure, which DFT may not use (12 atoms): 9 s on 4 vCPUs (Intel Xeon).", "r²SCAN+rVV10 single point (12 atoms, 24 k-points, spin-polarised): 23 s on 4 vCPUs (Intel Xeon).", "r²SCAN+rVV10 single point (12 atoms, 108 k-points): 8 s on 16 vCPUs (Intel Xeon).", "r²SCAN+rVV10 relaxation (12 atoms, 24 k-points, 5 steps): 11 s on 16 vCPUs (Intel Xeon).", "r²SCAN+rVV10 single point with band energies, 3 runs (12 atoms, 24 k-points): from 6 s (bands at 77 k-points) to 8 s (bands at 36 k-points) on 16 vCPUs (AMD EPYC), summing to 21 s.", "Together these used 13 vCPU-minutes."]}}